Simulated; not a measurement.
{"material": "amorphous SiO₂/largely crystalline HfO₂ with an oxide layer of 75% Eu and 25% La", "family": "dipole layers between amorphous silica and largely crystalline hafnia", "design": {"dopant": "Eu", "codopant": "La", "share": 25}, "added_cations_1e14_per_cm2": {"Eu": 5.44, "La": 1.81}, "method": "Learned potentials made this structure. NEP89 quenched the two films, and PET-MAD relaxed them, and then, with every mass set to 25 u, melted the middle of the stack at 5000 K, held it at 3200 K for 4.5 ps, cooled it to 1400 K in 9 ps and then to 100 K, and relaxed it. r²SCAN in VASP at 420 eV (PAW, Γ point, dipole correction) then relaxed it for up to 12 steps, towards 0.12 eV/Å. Atoms tagged 0 stayed where the potentials put them, and those tagged 2 moved as one body. A threshold shift is the vacuum step of a blank, which is the same stack with a layer of HfO₂, less this stack's. The learned potential is poor for open 4f shells, so it melted Y in place of Eu, and only the DFT relaxation tells the two apart. There Eu is trivalent, with its 4f electrons held in the core, so their levels are left out of the gap. Our DFT code has no PAW file of Eu, Gd or Yb with 4f in the core, so VASP calculated these cells. The undoped ones are our DFT code's.", "check_against_measurements": "This method missed its check: for six elements, differences between mean shifts were 0.32 V off, where 0.25 was allowed and predicting no change gives 0.44. That supports a large change's direction, and not its size. The other quantities are unchecked. No measured shift was compared for Eu.", "limits": "There is no silicon channel, gate metal or fixed charge, and the layer was put at the interface by hand. The potentials have no explicit long-range electrostatics. PET-MAD's energies favour large dipoles more than r²SCAN's do, so it probably exaggerates differences between layers. The slab's free faces can set its gap. The melt's height is fixed by an assumed volume for each oxide, which the added thickness mostly repeats.", "note": "This is one small glass. Its step scatters from glass to glass by 0.6 to 1.2 V, depending on the layer, so only the mean of many is a prediction. A state's shares are of its weight inside VASP's PAW spheres, and another division would give other shares.", "zero_of_the_shifts": "The blank only adds HfO₂ to HfO₂, which should shift nothing, yet its vacuum step lies 0.26 ± 0.05 V from that of the stack with no layer, for an unknown cause. So the zero of these shifts is unsure by about that much, and those from the blank were mostly more negative than the measured ones.", "threshold_shift_of_all_cells_V": {"mean": -0.453, "standard_error": 0.068, "cells": 128, "mean_from_the_stack_with_no_layer": -0.188}, "r2SCAN": {"vacuum_step_hafnia_less_silica_eV": -0.313, "slab_gap_eV": 3.85, "highest_filled_state_shares": {"O": 0.93, "Si": 0.0, "Hf": 0.07, "Eu": 0.0, "La": 0.0}, "lowest_empty_state_shares": {"O": 0.2, "Si": 0.03, "Hf": 0.47, "Eu": 0.26, "La": 0.04}, "threshold_shift_V": -1.258, "largest_force_left_eV_per_angstrom": 0.278, "dopants": {"Eu": {"effective_coordination_number": 6.09, "oxygen_bond_angstrom": 2.348, "share_of_its_oxygens_on_Si": 0.48, "share_of_its_oxygens_on_Hf": 0.59}, "La": {"effective_coordination_number": 3.4, "oxygen_bond_angstrom": 2.291, "share_of_its_oxygens_on_Si": 0.86, "share_of_its_oxygens_on_Hf": 0.0}}, "Si_O_Si_bridges": 40, "oxygens_on_one_Si": 16, "O_O_bonds": 0}, "structure_from_the_learned_potentials": {"cell_angstrom": [10.5, 10.5, 29.0], "elements": "O Si Si O O Si Si O O Si O O O O O O Si Si O O O O O Si O O O O O Si O O Si Si Si O O O O O Si O Si O O Si O Si O O O O O O Si Si Si O Si O Si O O O O O Si Si Si O O O O O O O Hf O O Hf Hf O Hf O Hf O O Hf O O O Hf O O Hf O Hf O O Hf O O O O Hf O O O Hf Hf O O O Hf O Hf O Hf O O O Hf O Hf O Hf O O O Hf O O Hf O O Hf O Hf O O O Hf O O O O O Eu O O Eu O Eu Eu O O O La O Eu O O Eu La", "tags": "01110110100100100000110011110000010110001101001101000110001101001101100012212112121121211212222111121122221221122221211121122112121112212211212211111111111111111111", "positions_angstrom": [[3.617, 1.126, 7.374], [0.053, 3.506, 12.252], [8.283, 1.438, 11.77], [8.116, 0.939, 10.228], [2.63, 7.328, 5.547], [5.435, 2.388, 11.74], [1.504, 1.281, 10.794], [6.095, 4.151, 5.784], [1.23, 9.5, 15.216], [1.507, 3.139, 6.17], [9.418, 0.23, 6.001], [1.833, 8.12, 10.032], [2.141, 4.634, 5.931], [0.182, 6.115, 5.993], [5.946, 2.933, 10.23], [10.441, 2.784, 5.838], [6.279, 2.517, 5.974], [1.749, 6.162, 6.323], [7.219, 9.412, 6.853], [8.988, 1.961, 7.924], [1.826, 10.358, 11.5], [10.252, 8.664, 11.594], [2.459, 2.173, 5.273], [8.832, 9.543, 6.954], [6.846, 1.825, 12.384], [4.362, 8.666, 10.965], [5.964, 6.679, 10.924], [3.612, 8.18, 14.768], [9.32, 8.074, 6.557], [2.61, 7.685, 8.643], [4.846, 8.746, 6.314], [6.202, 2.205, 7.573], [6.778, 5.261, 6.775], [9.028, 9.11, 12.634], [9.443, 6.507, 6.929], [0.195, 1.171, 9.87], [4.391, 1.171, 11.946], [1.699, 2.822, 7.765], [9.465, 6.393, 8.56], [7.808, 2.2, 5.523], [1.998, 8.235, 14.529], [4.759, 3.6, 12.6], [3.26, 8.761, 6.09], [5.802, 7.58, 13.439], [5.09, 1.649, 5.258], [9.194, 1.832, 6.299], [2.74, 1.71, 9.866], [1.35, 8.79, 11.424], [9.324, 9.931, 8.452], [7.602, 8.69, 11.899], [3.969, 6.852, 8.956], [2.619, 8.9, 7.568], [6.53, 4.688, 8.274], [9.014, 0.276, 12.644], [5.131, 4.017, 16.306], [3.077, 2.262, 8.401], [6.088, 8.315, 7.22], [6.265, 6.781, 6.73], [6.886, 7.245, 12.247], [1.29, 2.338, 12.052], [3.602, 1.123, 5.743], [5.224, 5.363, 15.39], [8.343, 5.433, 6.43], [1.749, 6.509, 7.931], [9.184, 8.427, 14.044], [4.365, 0.575, 14.567], [5.746, 3.326, 8.651], [9.288, 0.892, 9.121], [5.051, 7.649, 9.958], [5.972, 8.356, 8.853], [3.092, 10.142, 5.24], [4.138, 3.494, 8.501], [2.118, 8.249, 12.807], [0.418, 7.875, 21.736], [0.466, 9.626, 23.691], [10.23, 3.819, 13.762], [1.832, 9.624, 22.216], [9.475, 2.431, 16.748], [1.263, 0.712, 17.847], [7.081, 2.617, 22.235], [2.777, 6.236, 18.421], [5.67, 0.872, 21.746], [8.057, 2.513, 18.218], [4.22, 9.591, 19.785], [9.673, 4.368, 23.327], [7.234, 4.402, 18.256], [8.525, 9.622, 23.756], [0.427, 4.423, 19.666], [4.335, 6.086, 19.755], [8.192, 4.367, 21.948], [1.398, 2.193, 15.379], [7.081, 6.118, 22.234], [3.268, 9.622, 23.75], [8.527, 6.122, 23.756], [1.832, 2.623, 22.213], [6.299, 9.687, 16.246], [5.38, 0.852, 19.671], [4.386, 2.615, 19.504], [9.391, 5.87, 16.566], [7.084, 9.619, 22.23], [6.845, 2.568, 20.091], [1.538, 9.892, 20.03], [5.711, 2.618, 23.707], [5.665, 4.367, 21.748], [1.831, 6.124, 22.216], [2.947, 7.875, 21.932], [4.121, 7.863, 17.871], [8.196, 7.869, 21.943], [9.671, 7.87, 23.326], [5.478, 7.82, 19.596], [6.828, 6.184, 20.084], [5.667, 7.863, 21.748], [8.526, 2.617, 23.76], [9.673, 0.871, 23.325], [5.712, 6.116, 23.707], [5.346, 0.992, 16.231], [0.416, 4.373, 21.735], [2.662, 9.496, 18.436], [6.665, 7.592, 17.87], [1.602, 4.564, 17.804], [0.468, 2.624, 23.692], [5.652, 4.4, 19.612], [4.491, 4.567, 17.749], [4.414, 4.372, 23.328], [5.71, 9.62, 23.697], [7.81, 9.607, 17.878], [9.114, 10.072, 16.326], [2.949, 0.872, 21.93], [9.624, 2.848, 19.469], [4.414, 7.871, 23.328], [6.792, 9.545, 19.881], [8.994, 0.492, 18.855], [0.216, 0.989, 19.685], [2.945, 4.376, 21.932], [0.467, 6.122, 23.693], [0.112, 0.92, 16.183], [0.42, 0.877, 21.734], [4.416, 0.87, 23.327], [1.648, 7.842, 17.914], [1.606, 2.572, 19.971], [8.198, 0.87, 21.94], [8.316, 6.247, 18.248], [3.269, 2.623, 23.743], [3.268, 6.125, 23.748], [0.311, 4.739, 11.274], [2.516, 4.472, 14.171], [9.53, 5.711, 19.614], [0.586, 4.57, 15.494], [3.979, 2.873, 15.941], [6.616, 0.99, 18.029], [5.43, 7.684, 15.978], [1.262, 6.873, 15.011], [4.452, 9.624, 12.861], [2.827, 2.612, 17.958], [3.973, 0.6, 17.675], [6.344, 2.892, 16.351], [1.771, 5.94, 20.078], [3.989, 5.703, 13.254], [9.112, 8.123, 18.066], [3.044, 2.353, 13.902], [7.976, 6.097, 12.336], [9.177, 2.797, 11.63], [10.043, 7.99, 16.021], [8.834, 5.322, 10.379]]}, "structure_after_r2SCAN": {"cell_angstrom": [10.5, 10.5, 29.0], "elements": "O Si Si O O Si Si O O Si O O O O O O Si Si O O O O O Si O O O O O Si O O Si Si Si O O O O O Si O Si O O Si O Si O O O O O O Si Si Si O Si O Si O O O O O Si Si Si O O O O O O O Hf O O Hf Hf O Hf O Hf O O Hf O O O Hf O O Hf O Hf O O Hf O O O O Hf O O O Hf Hf O O O Hf O Hf O Hf O O O Hf O Hf O Hf O O O Hf O O Hf O O Hf O Hf O O O Hf O O O O O Eu O O Eu O Eu Eu O O O La O Eu O O Eu La", "tags": "01110110100100100000110011110000010110001101001101000110001101001101100012212112121121211212222111121122221221122221211121122112121112212211212211111111111111111111", "positions_angstrom": [[3.617, 1.126, 7.374], [0.1, 3.44, 12.188], [8.342, 1.391, 11.765], [8.132, 0.883, 10.233], [2.63, 7.328, 5.547], [5.545, 2.422, 11.654], [1.519, 1.222, 10.754], [6.095, 4.151, 5.784], [1.504, 9.647, 14.927], [1.507, 3.139, 6.17], [9.418, 0.23, 6.001], [1.837, 8.126, 9.983], [2.141, 4.634, 5.931], [0.182, 6.115, 5.993], [6.11, 2.96, 10.186], [10.441, 2.784, 5.838], [6.279, 2.517, 5.974], [1.749, 6.162, 6.323], [7.219, 9.412, 6.853], [8.988, 1.961, 7.924], [1.846, 10.32, 11.454], [10.245, 8.745, 11.462], [2.459, 2.173, 5.273], [8.832, 9.543, 6.954], [6.873, 1.698, 12.37], [4.424, 8.548, 11.06], [6.092, 6.624, 10.826], [3.914, 8.398, 14.359], [9.32, 8.074, 6.557], [2.61, 7.685, 8.643], [4.846, 8.746, 6.314], [6.202, 2.205, 7.573], [6.778, 5.261, 6.775], [9.114, 9.096, 12.599], [9.443, 6.507, 6.929], [0.204, 1.177, 9.832], [4.498, 1.213, 11.717], [1.699, 2.822, 7.765], [9.465, 6.393, 8.56], [7.808, 2.2, 5.523], [2.281, 8.347, 14.303], [4.93, 3.658, 12.482], [3.26, 8.761, 6.09], [6.066, 7.433, 13.351], [5.09, 1.649, 5.258], [9.194, 1.832, 6.299], [2.748, 1.679, 9.836], [1.361, 8.767, 11.379], [9.324, 9.931, 8.452], [7.611, 8.748, 11.898], [3.969, 6.852, 8.956], [2.619, 8.9, 7.568], [6.53, 4.688, 8.274], [9.064, 0.266, 12.675], [5.43, 4.099, 16.028], [3.077, 2.262, 8.401], [6.088, 8.315, 7.22], [6.265, 6.781, 6.73], [7.071, 7.17, 12.116], [1.315, 2.276, 11.997], [3.602, 1.123, 5.743], [5.447, 5.416, 15.091], [8.343, 5.433, 6.43], [1.749, 6.509, 7.931], [9.329, 8.37, 13.974], [4.7, 0.682, 14.318], [5.746, 3.326, 8.651], [9.295, 0.88, 9.118], [5.082, 7.608, 9.959], [5.972, 8.356, 8.853], [3.092, 10.142, 5.24], [4.138, 3.494, 8.501], [2.027, 8.047, 12.67], [0.699, 7.979, 21.415], [0.747, 9.73, 23.37], [10.319, 3.66, 13.712], [2.113, 9.728, 21.895], [9.687, 2.481, 16.438], [1.474, 0.76, 17.567], [7.362, 2.722, 21.914], [3.032, 6.353, 18.132], [5.951, 0.976, 21.425], [8.298, 2.622, 17.927], [4.491, 9.701, 19.496], [9.954, 4.472, 23.006], [7.491, 4.515, 18.0], [8.806, 9.726, 23.436], [0.704, 4.535, 19.377], [4.612, 6.194, 19.428], [8.473, 4.471, 21.627], [1.75, 2.348, 15.392], [7.362, 6.222, 21.913], [3.549, 9.726, 23.43], [8.808, 6.226, 23.435], [2.113, 2.727, 21.893], [6.608, 9.805, 15.895], [5.651, 0.949, 19.386], [4.688, 2.701, 19.179], [9.632, 5.958, 16.441], [7.365, 9.724, 21.909], [7.133, 2.662, 19.781], [1.819, 10.02, 19.742], [5.992, 2.722, 23.386], [5.946, 4.471, 21.427], [2.112, 6.228, 21.895], [3.228, 7.979, 21.611], [4.344, 7.99, 17.6], [8.477, 7.974, 21.622], [9.952, 7.974, 23.005], [5.72, 7.937, 19.32], [7.088, 6.301, 19.788], [5.948, 7.967, 21.427], [8.807, 2.721, 23.439], [9.954, 0.975, 23.004], [5.993, 6.22, 23.386], [5.648, 1.092, 15.982], [0.697, 4.477, 21.414], [2.93, 9.62, 18.167], [6.928, 7.745, 17.633], [1.856, 4.715, 17.53], [0.749, 2.728, 23.371], [5.897, 4.488, 19.306], [4.769, 4.665, 17.452], [4.695, 4.476, 23.008], [5.992, 9.724, 23.376], [8.076, 9.713, 17.65], [9.42, 10.138, 16.156], [3.23, 0.976, 21.609], [9.932, 2.976, 19.069], [4.695, 7.975, 23.008], [7.048, 9.665, 19.61], [9.224, 0.62, 18.624], [0.473, 1.105, 19.394], [3.226, 4.48, 21.612], [0.748, 6.226, 23.372], [0.351, 1.012, 15.899], [0.701, 0.982, 21.414], [4.697, 0.974, 23.006], [1.88, 7.984, 17.659], [1.862, 2.68, 19.687], [8.479, 0.974, 21.619], [8.551, 6.369, 18.101], [3.55, 2.727, 23.422], [3.55, 6.229, 23.427], [0.337, 4.624, 11.152], [2.608, 4.523, 13.854], [9.791, 5.791, 19.41], [0.79, 4.651, 15.339], [4.315, 2.942, 15.644], [6.881, 1.066, 17.742], [5.707, 7.735, 15.726], [1.742, 6.969, 15.005], [5.235, 9.79, 12.716], [3.03, 2.693, 17.602], [4.24, 0.662, 17.364], [6.662, 2.989, 16.106], [2.048, 6.052, 19.773], [4.057, 5.847, 13.061], [9.354, 8.238, 17.984], [3.224, 2.371, 13.676], [8.249, 6.124, 12.107], [9.188, 2.756, 11.595], [10.41, 8.063, 15.989], [8.85, 5.094, 10.213]]}, "run_times": ["melt and quench of 2 cells with the learned potential PET-MAD, 64 runs (164 atoms): 1,841 to 7,386 s each on 4 vCPUs (AMD EPYC, Intel Xeon).", "r²SCAN relaxation in VASP, 128 runs (164 atoms): 1,684 to 7,032 s each on 16 vCPUs (AMD EPYC, Intel Xeon).", "HSE06 single point in VASP, 4 runs (164 atoms): 1,469 to 5,395 s each on 16 vCPUs (AMD EPYC, Intel Xeon)."]}